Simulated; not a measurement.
{"material": "amorphous Y₀.₈Ta₀.₂O₁.₀₃N₀.₄₄ on 4H-SiC", "family": "amorphous insulators on GaN and silicon carbide", "design": {"channel": "4H-SiC", "host": "Y", "guest": "Ta", "share": 0.2, "nitrogen": 0.3}, "what": "one cell of amorphous Y₀.₈Ta₀.₂O₁.₀₃N₀.₄₄", "formula": "Ta8Y32N18O41", "method": "Quenched from the melt with the learned potential PET-MAD, which also gave the vibrations, and relaxed with its cell in r²SCAN (our DFT code). The gap with vibrations is from one snapshot, so its difference from the gap at rest is noisy. A gap is at Γ. It passes over one filled level for every 20 anions, and up to as many empty ones that are spread over fewer than ten atoms. The optical permittivity is from r²SCAN in VASP.", "check_against_measurements": {"summary": "Barriers for holes were compared with 18 photoemission values from three groups, mostly of simple oxides on GaN. A change of insulator within one group's values was 0.63 eV off, against 1.03 eV for predicting no change, but among the metal oxides alone it was hardly better than predicting no change. Barriers for electrons failed the same check (1.6 eV off, no better than no change), and oxynitrides, the interface's own dipole and the other properties are unchecked.", "properties": {"barrier for holes": {"bar": "missed, with an error in a change of 0.63 eV, where 0.5 was allowed and predicting no change gives 1.03", "least_change_taken_as_resolved": "0.65 eV"}}, "failed": {"barrier for electrons": "an error in a change of 1.63 eV, against a bar of 0.50 and 1.60 for predicting no change"}}, "known_limit": "Against 12 measured cases on GaN and SiC, ten of this method's conduction edges were within about 0.8 eV, as often high as low. MgO's was about 3 eV too low, and that of an oxide of Al and Ti 1.5 eV too high. So a change in the barrier for electrons between insulators was no better than predicting none.", "caveats": ["By our own rule, a cell is partly crystallised if its cations' strongest Bragg peak is over half a perfect crystal's. Glassy ones have 0.15 to 0.4 of it, and some lie between.", "The hybrid's gaps of these glasses can miss those of real films by about 2 eV either way. Silica's is 9.9 eV against a measured 8.9 (Afanas'ev and Stesmans, 2000), and MgO's barriers on GaN are 2.3 eV for holes and 0.1 for electrons, against a measured 1.2 and 2.8 (Supardan and colleagues, 2019)."], "quench_ps": 13.8, "partly_crystallised": false, "density_g_cm3": 5.674, "optical_permittivity_zz": 4.454, "gap_ev": {"r2scan": 2.97, "hse06": 3.757, "dielectric_dependent_pbe0": 4.298, "dielectric_dependent_pbe0_with_vibrations": 4.106}, "cations": {"Ta": {"anions_around": 4.75, "median_bond_angstrom": 1.955}, "Y": {"anions_around": 5.969, "median_bond_angstrom": 2.303}}, "largest_force_left_ev_angstrom": 0.02, "structure_from_learned_potential": {"lattice_angstrom": [[11.516, 0.0, 0.0], [0.0, 11.516, 0.0], [0.0, 0.0, 11.516]], "sites_fractional": [["O", 0.4398, 0.0908, 0.1635], ["Y", 0.4535, 0.4075, 0.0455], ["N", 0.7901, 0.262, 0.0298], ["O", 0.1566, 0.6295, 0.5968], ["Y", 0.2379, 0.6495, 0.036], ["Y", 0.6591, 0.9791, 0.5539], ["N", 0.8073, 0.9675, 0.4025], ["Y", 0.3371, 0.2733, 0.5653], ["O", 0.7932, 0.9328, 0.7095], ["O", 0.611, 0.0529, 0.9616], ["Y", 0.959, 0.1318, 0.0938], ["O", 0.4272, 0.2128, 0.3765], ["Y", 0.1566, 0.3646, 0.0148], ["O", 0.1311, 0.1975, 0.0955], ["N", 0.899, 0.6785, 0.5404], ["Ta", 0.0078, 0.3465, 0.3705], ["Y", 0.9771, 0.5789, 0.9127], ["Y", 0.039, 0.3245, 0.7059], ["N", 0.9461, 0.3778, 0.5241], ["Y", 0.1016, 0.0937, 0.4751], ["O", 0.8067, 0.8203, 0.0445], ["O", 0.0973, 0.7616, 0.3521], ["Y", 0.2653, 0.174, 0.2317], ["Ta", 0.5429, 0.1151, 0.2997], ["N", 0.5918, 0.3112, 0.1775], ["O", 0.1051, 0.9413, 0.8206], ["O", 0.274, 0.0954, 0.5453], ["O", 0.4069, 0.9636, 0.8463], ["N", 0.6369, 0.7636, 0.8371], ["Y", 0.4824, 0.8071, 0.7173], ["Y", 0.7241, 0.8626, 0.2232], ["N", 0.9485, 0.1917, 0.3207], ["Ta", 0.2605, 0.4425, 0.3007], ["N", 0.3234, 0.8152, 0.0972], ["N", 0.7044, 0.0817, 0.1978], ["N", 0.9866, 0.5269, 0.7221], ["O", 0.4843, 0.9753, 0.6298], ["O", 0.8043, 0.5329, 0.0097], ["O", 0.0994, 0.5149, 0.3911], ["Y", 0.2601, 0.0265, 0.7285], ["Y", 0.9503, 0.0406, 0.7419], ["Y", 0.0189, 0.6197, 0.2325], ["Ta", 0.6404, 0.197, 0.0632], ["N", 0.3092, 0.3576, 0.1675], ["O", 0.0883, 0.148, 0.6647], ["N", 0.8612, 0.2313, 0.754], ["Y", 0.1003, 0.7843, 0.7095], ["O", 0.085, 0.5234, 0.0689], ["Y", 0.7215, 0.6499, 0.4242], ["Y", 0.7776, 0.7345, 0.7003], ["N", 0.2615, 0.5978, 0.2397], ["O", 0.3599, 0.196, 0.7367], ["O", 0.521, 0.5767, 0.0846], ["O", 0.0789, 0.7418, 0.0966], ["O", 0.448, 0.5866, 0.7231], ["O", 0.9307, 0.7558, 0.8301], ["O", 0.3786, 0.4608, 0.4153], ["Y", 0.262, 0.5371, 0.7525], ["Ta", 0.8283, 0.3347, 0.8772], ["O", 0.3469, 0.7992, 0.3604], ["O", 0.0352, 0.9337, 0.5731], ["O", 0.2165, 0.387, 0.6559], ["Ta", 0.0024, 0.5504, 0.5649], ["O", 0.2838, 0.8425, 0.638], ["O", 0.6843, 0.5647, 0.5986], ["Y", 0.9976, 0.8682, 0.9831], ["O", 0.0322, 0.9713, 0.1416], ["Ta", 0.796, 0.1177, 0.3378], ["Y", 0.7643, 0.4285, 0.1651], ["O", 0.8562, 0.7238, 0.2942], ["Y", 0.2409, 0.6702, 0.4309], ["O", 0.5335, 0.2615, 0.948], ["O", 0.2998, 0.4685, 0.9326], ["O", 0.6355, 0.7896, 0.5797], ["Y", 0.4469, 0.9426, 0.0305], ["N", 0.5408, 0.98, 0.3799], ["Y", 0.5519, 0.3733, 0.372], ["N", 0.6913, 0.4126, 0.787], ["Y", 0.9459, 0.8332, 0.4363], ["O", 0.5774, 0.8262, 0.0986], ["O", 0.6925, 0.4865, 0.3346], ["O", 0.6507, 0.1397, 0.666], ["O", 0.902, 0.0311, 0.9331], ["N", 0.1702, 0.2926, 0.375], ["Y", 0.7404, 0.2836, 0.6081], ["Y", 0.4519, 0.717, 0.2149], ["Y", 0.1821, 0.8703, 0.2172], ["Y", 0.518, 0.1261, 0.7956], ["O", 0.1644, 0.6668, 0.855], ["Ta", 0.581, 0.4883, 0.6896], ["O", 0.6132, 0.7376, 0.3098], ["O", 0.214, 0.0194, 0.3364], ["N", 0.9903, 0.3717, 0.8998], ["O", 0.5391, 0.3681, 0.5844], ["Y", 0.3703, 0.9488, 0.4714], ["Y", 0.6662, 0.6766, 0.0022], ["O", 0.936, 0.4354, 0.2467], ["Y", 0.7357, 0.9277, 0.9016], ["N", 0.6753, 0.2029, 0.4157]]}, "structure_after_r2scan": {"lattice_angstrom": [[11.451, 0.359, 0.019], [0.359, 11.799, -0.187], [0.019, -0.187, 11.278]], "sites_fractional": [["O", 0.4329, 0.0842, 0.1668], ["Y", 0.453, 0.4178, 0.0625], ["N", 0.7859, 0.2721, 0.0363], ["O", 0.1602, 0.6216, 0.5873], ["Y", 0.2404, 0.6399, 0.0305], ["Y", 0.6575, 0.9799, 0.5586], ["N", 0.8161, 0.9779, 0.4079], ["Y", 0.3042, 0.2603, 0.5491], ["O", 0.7985, 0.9347, 0.7062], ["O", 0.6013, 0.0581, 0.9701], ["Y", 0.9561, 0.1356, 0.0941], ["O", 0.4278, 0.2147, 0.3879], ["Y", 0.1684, 0.3542, 0.9966], ["O", 0.1243, 0.196, 0.0777], ["N", 0.9036, 0.6815, 0.5308], ["Ta", 0.0067, 0.3453, 0.361], ["Y", 0.9867, 0.5845, 0.9148], ["Y", 0.0285, 0.3271, 0.6968], ["N", 0.9553, 0.3932, 0.5153], ["Y", 0.0918, 0.0824, 0.4622], ["O", 0.8066, 0.8396, 0.0487], ["O", 0.096, 0.7416, 0.3332], ["Y", 0.2523, 0.1635, 0.2208], ["Ta", 0.5378, 0.116, 0.2992], ["N", 0.5836, 0.3101, 0.19], ["O", 0.1048, 0.9432, 0.8174], ["O", 0.267, 0.08, 0.5364], ["O", 0.4029, 0.967, 0.8494], ["N", 0.6452, 0.7713, 0.838], ["Y", 0.4871, 0.8104, 0.7173], ["Y", 0.7117, 0.8723, 0.2358], ["N", 0.9438, 0.1934, 0.3214], ["Ta", 0.2628, 0.4311, 0.288], ["N", 0.3253, 0.8018, 0.0894], ["N", 0.7006, 0.0865, 0.1999], ["N", 0.966, 0.5391, 0.7211], ["O", 0.4778, 0.9735, 0.6285], ["O", 0.8429, 0.574, 0.056], ["O", 0.109, 0.5045, 0.3438], ["Y", 0.2578, 0.0226, 0.722], ["Y", 0.9488, 0.0423, 0.7383], ["Y", 0.9863, 0.6122, 0.2094], ["Ta", 0.6406, 0.2038, 0.067], ["N", 0.3033, 0.3334, 0.1554], ["O", 0.0759, 0.1491, 0.6496], ["N", 0.8565, 0.2348, 0.7541], ["Y", 0.1143, 0.7863, 0.7055], ["O", 0.1034, 0.5128, 0.0693], ["Y", 0.7163, 0.6568, 0.4318], ["Y", 0.793, 0.7377, 0.7015], ["N", 0.3254, 0.564, 0.2238], ["O", 0.3365, 0.1913, 0.7363], ["O", 0.5765, 0.5595, 0.0937], ["O", 0.072, 0.7304, 0.0837], ["O", 0.4541, 0.6041, 0.7309], ["O", 0.9395, 0.7606, 0.8323], ["O", 0.3573, 0.4381, 0.431], ["Y", 0.2773, 0.5307, 0.7443], ["Ta", 0.8306, 0.3386, 0.8832], ["O", 0.3398, 0.7849, 0.355], ["O", 0.044, 0.925, 0.5667], ["O", 0.2027, 0.3881, 0.6608], ["Ta", 0.004, 0.5533, 0.5674], ["O", 0.2914, 0.8359, 0.6396], ["O", 0.701, 0.5784, 0.6153], ["Y", 0.9955, 0.8719, 0.9837], ["O", 0.0372, 0.975, 0.1432], ["Ta", 0.7944, 0.1223, 0.3415], ["Y", 0.7378, 0.4485, 0.1697], ["O", 0.8421, 0.732, 0.2946], ["Y", 0.2434, 0.6536, 0.4148], ["O", 0.5301, 0.2701, 0.9523], ["O", 0.313, 0.469, 0.9287], ["O", 0.6426, 0.7942, 0.5771], ["Y", 0.4437, 0.9338, 0.0332], ["N", 0.5461, 0.9827, 0.3757], ["Y", 0.546, 0.3736, 0.3911], ["N", 0.7004, 0.442, 0.823], ["Y", 0.9486, 0.8277, 0.4296], ["O", 0.578, 0.8209, 0.1028], ["O", 0.6673, 0.4958, 0.3475], ["O", 0.637, 0.1354, 0.6837], ["O", 0.897, 0.0353, 0.9325], ["N", 0.1693, 0.2776, 0.3759], ["Y", 0.7175, 0.2708, 0.6194], ["Y", 0.4643, 0.7063, 0.2102], ["Y", 0.1814, 0.8593, 0.2144], ["Y", 0.4975, 0.1298, 0.8084], ["O", 0.1713, 0.6566, 0.8454], ["Ta", 0.5992, 0.513, 0.7101], ["O", 0.6047, 0.7495, 0.3218], ["O", 0.2183, 0.0082, 0.3253], ["N", 0.9896, 0.3788, 0.8957], ["O", 0.5602, 0.3925, 0.6042], ["Y", 0.3738, 0.9367, 0.4618], ["Y", 0.6882, 0.6875, 0.0054], ["O", 0.9166, 0.4351, 0.2477], ["Y", 0.7344, 0.9368, 0.9013], ["N", 0.672, 0.2063, 0.4281]]}, "run_times": ["r²SCAN and HSE06 on the channel's crystal in our DFT code (8 atoms): 8 s on 16 vCPUs (Intel Xeon).", "melt, quench and vibrations of the glass with PET-MAD, 6 runs (99 atoms): 2,468 to 2,972 s each on 4 vCPUs (AMD EPYC).", "r²SCAN relaxation of the glass in our DFT code, 6 runs (99 atoms): 147 to 1,969 s each on 16 vCPUs (AMD EPYC, Intel Xeon).", "levels of the glass in our DFT code, once with HSE06 and twice with dielectric-dependent PBE0, 6 runs (99 atoms): 269 to 788 s each on 16 vCPUs (Intel Xeon).", "melt and quench of the insulator on the channel with PET-MAD, 10 runs (275 atoms): 1,098 to 1,495 s each on 16 vCPUs (AMD EPYC).", "r²SCAN relaxation of the stack in our DFT code, 10 runs (371 atoms): 267 to 527 s each on 16 vCPUs (AMD EPYC, Intel Xeon)."]}